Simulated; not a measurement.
{"formula": "Rb3Sb", "space_group": "P6_3/mmc", "property": "phonon spectrum", "method": {"name": "harmonic phonons by finite displacements in r²SCAN+rVV10", "program": "Our DFT code for the forces and phonopy 4.13 for the interpolation, with our own scripts for the force constants and sums", "known_error": "In our tests of r²SCAN, 11 of 136 crystals with a measured structure had an imaginary mode, and in 7 crystals whose lowest mode was at 20i to 73i cm⁻¹, VASP's lay within 9 cm⁻¹ of it."}, "notes": ["The LO–TO splitting is from Born charges and ε∞ found by perturbation theory in our DFT code with r²SCAN.", "The optical frequencies at Γ are without the shift of the longitudinal modes.", "The zone's boundary is listed only where a wave doubles the cell.", "A negative frequency is an imaginary one.", "The values leave out spin–orbit coupling."], "caution": "Some of these results are doubtful; see the notes after them.", "values": {"has_imaginary_modes": true, "most_imaginary_frequency_cm-1": -13, "most_imaginary_at": "K", "highest_frequency_cm-1": 109, "optical_frequencies_at_gamma_cm-1": [28, 30, 30, 34, 39, 39, 56, 56, 60, 60, 60, 64, 64, 81, 82, 87, 90, 98, 98, 98, 98], "highest_longitudinal_frequency_at_gamma_cm-1": 109, "frequencies_at_zone_boundary_cm-1": {"M": [8, 14, 30, 33, 34, 37, 39, 43, 45, 56, 57, 60, 65, 68, 71, 79, 79, 79, 83, 85, 91, 97, 98, 99], "L": [15, 15, 34, 34, 40, 40, 42, 42, 49, 49, 59, 59, 63, 63, 68, 68, 75, 75, 87, 87, 98, 98, 98, 98], "A": [17, 17, 17, 17, 31, 31, 49, 49, 49, 49, 51, 51, 63, 63, 63, 63, 72, 72, 98, 98, 98, 98, 102, 102]}, "dispersion_cm-1": {"(ζ, 0, 0)": {"ζ = 0": [0, 0, 0, 28, 30, 30, 34, 39, 39, 56, 56, 60, 60, 64, 64, 69, 81, 82, 87, 90, 97, 98, 98, 109], "ζ = 1/8*": [9, 10, 21, 26, 28, 31, 37, 38, 42, 56, 57, 57, 61, 61, 65, 70, 81, 81, 87, 88, 98, 98, 98, 108], "ζ = 1/4*": [14, 20, 20, 24, 34, 36, 39, 42, 48, 53, 57, 58, 58, 65, 65, 71, 80, 80, 84, 88, 98, 98, 98, 104], "ζ = 3/8*": [9, 18, 26, 29, 34, 37, 40, 46, 48, 53, 56, 59, 65, 66, 67, 74, 79, 80, 82, 87, 95, 98, 99, 99], "ζ = 1/2": [8, 14, 30, 33, 34, 37, 39, 43, 45, 56, 57, 60, 65, 68, 71, 79, 79, 79, 83, 85, 91, 97, 98, 99]}, "(ζ, ζ, 0)": {"ζ = 0": [0, 0, 0, 28, 30, 30, 34, 39, 39, 56, 56, 60, 60, 64, 64, 69, 81, 82, 87, 90, 97, 98, 98, 109], "ζ = 1/6*": [17, 18, 21, 24, 38, 38, 41, 44, 46, 53, 57, 57, 59, 64, 66, 73, 79, 80, 84, 86, 98, 98, 98, 103], "ζ = 1/4*": [-6, 18, 27, 35, 36, 40, 43, 43, 49, 56, 56, 58, 61, 70, 72, 76, 79, 79, 80, 85, 94, 95, 99, 100], "ζ = 1/3": [-13, 21, 31, 31, 40, 40, 41, 41, 55, 55, 58, 58, 66, 71, 74, 79, 79, 79, 82, 82, 89, 89, 99, 99], "ζ = 1/2": [8, 14, 30, 33, 34, 37, 39, 43, 45, 56, 57, 60, 65, 68, 71, 79, 79, 79, 83, 85, 91, 97, 98, 99]}, "(0, 0, ζ)": {"ζ = 0": [0, 0, 0, 30, 30, 34, 36, 39, 39, 56, 56, 60, 60, 60, 64, 64, 82, 87, 90, 97, 97, 98, 98, 99], "ζ = 1/8*": [4, 4, 10, 28, 28, 34, 36, 41, 41, 55, 55, 60, 60, 61, 64, 64, 78, 85, 93, 97, 97, 98, 98, 100], "ζ = 1/4*": [8, 8, 20, 25, 25, 33, 39, 43, 43, 54, 54, 61, 61, 63, 64, 64, 70, 82, 97, 98, 98, 98, 98, 101], "ζ = 3/8*": [12, 12, 21, 21, 27, 32, 44, 46, 46, 52, 52, 60, 62, 62, 63, 63, 68, 77, 98, 98, 98, 98, 100, 102], "ζ = 1/2": [17, 17, 17, 17, 31, 31, 49, 49, 49, 49, 51, 51, 63, 63, 63, 63, 72, 72, 98, 98, 98, 98, 102, 102]}}, "density_of_states": {"bin_width_cm-1": 10, "percent_of_modes": [1, 7, 5, 11, 14, 13, 13, 11, 8, 14, 4], "percent_imaginary": 0.4}, "mean_frequency_cm-1": null, "zero_point_energy_meV_per_atom": null, "vibrational_entropy_J_per_K_mol_atoms": null, "isochoric_heat_capacity_J_per_K_mol_atoms": null}, "structure": {"cell": {"a": 6.306, "c": 11.124}, "sites": [["Rb", "2b", 0, 0, 0.25], ["Rb", "4f", "1/3", "2/3", 0.5837], ["Sb", "2c", "1/3", "2/3", 0.25]], "relaxed_in": "r²SCAN+rVV10", "starting_structure": "a calculated one from the Materials Project"}, "ground_state": {"method": "r²SCAN+rVV10", "program": "our DFT code", "energy_above_hull_meV_per_atom": 0, "magnetic_order": "none"}, "notes_on_the_results": {"notes": ["The force constants are from frozen waves at 4 distinct wavevectors, on a superlattice that is at least 12 Å across. One more wave was calculated, where the interpolation was imaginary.", "There are imaginary modes at 1 of the 5 wavevectors that were calculated. The lowest calculated mode is 13i cm⁻¹ at K. It has 100% of its kinetic energy on Rb. Rb moves furthest. So the crystal would probably distort at 0 K, unless zero-point motion prevents it. Heat can make such a structure stable, which harmonic phonons can't show.", "The sums over the modes don't count as values, since they need every mode to be real. With every imaginary mode, which is 0.4% of all, taken as a real one of the same size, the sums over the zone give a mean frequency of 60 cm⁻¹, a zero-point energy of 11.2 meV per atom, and at 298 K an entropy of 59.1 and a heat capacity of 24.7 J/(K·mol of atoms).", "The dispersion's lines are in the reciprocal axes of the conventional cell, and run from Γ up to the wave that doubles the primitive cell. A point with * is interpolated, which is least sure for the lowest branches, and can make a real mode imaginary. At ζ = 0 the longitudinal modes have their shift for that direction. Here the interpolation may well make the lowest modes too soft.", "The remaining notes are on the crystal's structure and ground state.", "In r²SCAN+rVV10, a gap as narrow as this crystal's is often half the real one, or less."]}, "run_times": {"this_property": ["Our DFT code, r²SCAN+rVV10 single point (8 atoms, 192 k-points): 19 s on 4 vCPUs (AMD EPYC).", "Our DFT code, r²SCAN+rVV10 single point, 20 runs: from 18 s (8 atoms, 192 k-points) to 79 s (24 atoms, 4×4×4 k-mesh) on 16 vCPUs, summing to 14 min.", "Our DFT code, r²SCAN DFPT permittivity and Born charges with their ground state (8 atoms, 144 k-points, further k-points of its own for the field's response): 53 s on 16 vCPUs (AMD EPYC).", "phonopy, phonon spectrum and thermal properties from given force constants (8 atoms): 3 s on 4 vCPUs (Intel Xeon).", "phonopy, phonon density of states from given force constants (8 atoms): 1 s on 4 vCPUs (Intel Xeon).", "phonopy, phonon dispersion from given force constants (8 atoms): 1 s on 4 vCPUs (Intel Xeon).", "Together these used 4.0 vCPU-hours."]}}